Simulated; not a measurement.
{"step": "AlCl2F* → AlClF* + Cl*", "face": "Al₃Ta(110)", "about": "Part of a network of reactions for the thermal atomic layer deposition of Al3Ta on itself. The slab was cut from the crystal at rev-vdW-DF2's lattice (a = 3.846, c = 8.550 Å), and is 8.1 Å thick, with its lowest 57% of atoms held and Al outermost. In rev-vdW-DF2 it had the lowest surface energy of 23 endings of 9 low-index faces that aren't polar, each in its smallest cell, at chemical potentials midway between those of the film's equilibria with its two neighbouring solids. In rev-vdW-DF2's tests of this slab with Cl, CO and an adatom, a finer k-mesh than the energies' moved an energy of adsorption by up to 0.01 eV (0.7%), a wider cell (where the site was the same) by 0.01 eV (0.6%), and more held layers by 0.04 eV (2.3%), where the percentages are of those energies' mean size.", "method": "Plane-wave PAW DFT in our DFT code. rev-vdW-DF2 made the structures and vibrations, from starts that learned potentials proposed, and r²SCAN+rVV10, optB88-vdW and RPBE are single points on those structures. optB88-vdW is close kin to rev-vdW-DF2, so their agreement shows little, and RPBE has no dispersion, so it binds large fragments too weakly. A star marks what is adsorbed. Each fragment is alone in its cell on a clean face, where a film that grows is crowded and rough. Energies are electronic, with no zero-point energy unless they say so. The slab is Al66Ta18, with its lowest 48 atoms held, in a cell of 1.40 nm² by 25 Å, with a dipole correction. Its k-mesh is 2×2 shifted for structures and 3×3 for energies, which are extrapolated from a Gaussian smearing of 0.2 eV. Each energy had a search for lower electronic states. rev-vdW-DF2's also tested for a magnet, and the other methods have spin only where it found one. Wavenumbers are with the slab held still, so by the reduced mass the stretch of a bond to one of its atoms is too low, by up to about half where that atom is much the lighter. Reactants and products are each at their lowest found, and apart, from runs that aren't among those timed here. Free molecules and solids were relaxed in rev-vdW-DF2 too, in cells and meshes of their own, and each method has one cutoff for them and the slab. Atoms count as bonded within 1.22 times the sum of their covalent radii plus 0.1 Å, and hollows of different stacking aren't told apart.", "search": "The learned potential PET-MAD began 18 scans and 40 guesses with the bonds half made, and refined the lowest, which it also tried at 24 other places. Another learned potential climbed from 32 copies of the lowest tops. DFT tried 3 of the lowest paths, and a lower one may exist. Moves between sites and conformers are taken to be faster than the step. One calculator jumped between all these structures, which is the likely cause of any warning on its trajectory's energy.", "known_errors": ["Against 15 barriers of small molecules on Ru, Rh, Ir and NiAl, derived from measurements (three are those of functionals that match molecular beams, one of them RPBE), the mean absolute error was 0.41 eV (46% of the mean size) in rev-vdW-DF2, 0.50 (55%) in r²SCAN+rVV10, 0.35 (39%) in optB88-vdW and 0.16 (18%) in RPBE. On average rev-vdW-DF2 put the 7 from the gas 0.56 eV (77%) too low, the 5 splittings on the surface 0.29 eV (31%) too low and the 3 recombinations 0.28 eV (22%) too high. In rev-vdW-DF2, 29 differences between them of over 0.2 eV (0.87 on average) were 58% off, and 86% had the right sign. So rev-vdW-DF2 missed our pass mark (0.2 eV and 25%, with differences under 50% off and 85% right in sign). RPBE met it. Trends between faces are barely tested. No measured case had a halogen, a precursor or a large ligand, or was on Mo or a silicide.", "In all 26 whole reactions that were checked against tabulated enthalpies (of metal halides, carbonyls and RuO₄), all four methods put the way from the gaseous precursor to the film too far uphill, by a mean 1.6 to 1.9 eV a molecule (47% to 57% of the mean size). Their spread doesn't show this error, and how it's shared among the steps is unknown.", "A random 162 steps were searched again on PET-MAD alone, about three times as hard and from another seed. In rev-vdW-DF2 its top was over 0.1 eV lower (about 14% of a typical barrier) in 24, and that much higher in 11. Only 10 of the lower ones were converged saddles that lead to the products, and those were at most 0.5 eV lower.", "As a test of the program alone, VASP made r²SCAN+rVV10 single points on the same structures for 1099 steps of smaller fragments without spin. Its barriers differed from our DFT code's by a mean 0.004 eV (0.6% of their mean size), and by at most 0.03."], "outcome": "The top is a saddle that was converged on DFT's forces, with a negative curvature along its mode. DFT relaxations from its two sides gave the structures before and after it. Those could stop at 0.05 eV/Å, so either may be a shelf and no true minimum.", "top_above_the_reactants_eV": {"rev-vdW-DF2": 0.64, "r²SCAN+rVV10": 0.73, "optB88-vdW": 0.63, "RPBE": 0.52, "range": "0.21 eV, 33% of their mean size (0.10 eV without RPBE)"}, "top_above_the_free_molecule_eV": {"rev-vdW-DF2": -1.75, "r²SCAN+rVV10": -1.85, "optB88-vdW": -1.76, "RPBE": -1.09, "range": "0.76 eV, 47% of their mean size (0.10 eV without RPBE)", "signs": "agree"}, "reaction_energy_eV": {"rev-vdW-DF2": 0.58, "r²SCAN+rVV10": 0.66, "optB88-vdW": 0.59, "RPBE": 0.48, "range": "0.18 eV, 31% of their mean size (0.08 eV without RPBE)", "signs": "agree"}, "rates": {"about": "By transition-state theory, at kT/h over the highest in free energy of the top and the two sides, with no tunnelling, diffusion or count of equivalent paths. Where two fragments meet, a constant is per site, and is to be multiplied by both coverages. The adsorbate's atoms vibrate harmonically on a rigid slab, with imaginary modes and those under 50 cm⁻¹ raised to that, which understates the entropy of what is loosely bound.", "°C": [200, 300, 400], "forward": {"rev-vdW-DF2_zero_point_change_to_the_top_eV": -0.01, "rev-vdW-DF2_prefactor_over_the_top_at_300_°C_per_s": "7.3e+12", "log10_rate_constant_per_s": {"rev-vdW-DF2": [6.2, 7.4, 8.2], "r²SCAN+rVV10": [5.2, 6.5, 7.5], "optB88-vdW": [6.3, 7.5, 8.3], "RPBE": [7.4, 8.4, 9.1], "range": [2.2, 1.9, 1.6], "range_without_RPBE": [1.1, 1.0, 0.8]}}, "backward": {"rev-vdW-DF2_zero_point_change_to_the_top_eV": 0.0, "rev-vdW-DF2_prefactor_over_the_top_at_300_°C_per_s": "2.6e+12", "log10_rate_constant_per_s": {"rev-vdW-DF2": [11.8, 11.9, 12.0], "r²SCAN+rVV10": [11.6, 11.8, 11.9], "optB88-vdW": [12.0, 12.1, 12.1], "RPBE": [12.0, 12.1, 12.1], "range": [0.4, 0.3, 0.2], "range_without_RPBE": [0.4, 0.3, 0.2]}}, "from_the_gas": {"about": "Of an ideal gas that is trapped at every collision, and then either leaves or takes this step, on 15 sites a nm².", "collisions_per_site_and_s_at_10_Pa": [7500.0, 6800.0, 6300.0], "log10_chance_per_collision": {"rev-vdW-DF2": [0.0, 0.0, 0.0], "r²SCAN+rVV10": [0.0, 0.0, 0.0], "optB88-vdW": [0.0, 0.0, 0.0], "RPBE": [0.0, 0.0, 0.0], "range": [0.0, 0.0, 0.0], "range_without_RPBE": [0.0, 0.0, 0.0]}}}, "in_rev-vdW-DF2": {"apart": {"AlCl2F*": "Al to 4 Al and 1 Ta; Cl to 1 Al; F to 1 Al", "AlClF*": "Al to 4 Al and 1 Ta; F to 1 Al", "Cl*": "Cl to 2 Al"}, "along_the_path": {"before": {"eV_against_the_top_on_the_structures_mesh": -0.63, "parting_Al1–Cl3_Å": 2.29, "bonded": "Al to 4 Al and 1 Ta; Cl to 1 Al; F to 1 Al"}, "top": {"eV_against_the_top_on_the_structures_mesh": 0.0, "parting_Al1–Cl3_Å": 5.1, "bonded": "Al to 4 Al and 1 Ta; Cl to 1 Al; F to 1 Al"}, "after": {"eV_against_the_top_on_the_structures_mesh": -0.11, "parting_Al1–Cl3_Å": 5.93, "bonded": "Al to 4 Al and 1 Ta; Cl to 2 Al; F to 1 Al"}}, "at_the_top": {"bonds_to_the_slab_Å": {"Al1–Ta(s)": [2.63], "Al1–Al(s)": [2.78, 2.94, 3.01, 3.11], "Cl3–Al(s)": [2.2], "F4–Al(s)": [1.94]}, "own_bonds_Å": {"Al1–Cl2": 2.12, "Al1–F4": 1.82}, "bader_charge_e": -1.25, "bader_charges_e": {"Al1": 1.35, "Cl2": -0.81, "Cl3": -0.83, "F4": -0.96}, "work_function_eV": {"clean": 4.01, "with_it": 4.74}, "d_band_centre_of_the_bonded_atoms_when_clean_eV": 0.47, "largest_move_of_a_slab_atom_Å": 0.21, "wavenumbers_cm-1": "23i 35 57 61 103 143 173 208 278 296 492 531", "structure_Å": "Al1 0.00 0.00 1.40; Cl2 -0.84 -0.79 3.18; Cl3 4.39 -2.42 2.37; F4 1.09 1.37 1.89; Ta(s) -0.12 -0.14 -1.23; Al(s) 1.25 -2.34 -0.04; Al(s) -1.53 2.04 -0.06; Al(s) -1.51 -2.32 -0.02; Al(s) 1.32 2.06 0.09; Al(s) 3.96 -2.28 0.21"}}, "notes": ["No barrier was sought between the gas and its adsorbed state."], "run_times": ["a search for a fragment's poses with the learned potential PET-MAD (88 atoms): 327 s on 16 vCPUs (AMD EPYC).", "a search for a step's saddles with the learned potential PET-MAD (88 atoms): 419 s on 16 vCPUs (AMD EPYC).", "rev-vdW-DF2 search for a saddle and its ends in our DFT code, with the learned potential PET-MAD choosing the steps, 2 runs (88 atoms): 537 to 2,362 s each on 16 vCPUs (AMD EPYC, Intel Xeon).", "rev-vdW-DF2 relaxation of a slab in our DFT code (84 atoms): 35 s on 16 vCPUs (AMD EPYC).", "rev-vdW-DF2 single point on a slab in our DFT code, with a search for lower electronic states, 3 runs (84 to 88 atoms): 18 to 240 s each on 16 vCPUs (AMD EPYC).", "r²SCAN+rVV10 single point on a slab in our DFT code, with a search for lower electronic states, 2 runs (84 to 88 atoms): 126 to 295 s each on 16 vCPUs (AMD EPYC, Intel Xeon).", "optB88-vdW single point on a slab in our DFT code, with a search for lower electronic states, 2 runs (84 to 88 atoms): 29 to 49 s each on 16 vCPUs (AMD EPYC).", "RPBE single point on a slab in our DFT code, with a search for lower electronic states, 2 runs (84 to 88 atoms): 28 to 37 s each on 16 vCPUs (AMD EPYC).", "searches for saddles and their ends with a learned potential, and not DFT (88 atoms): 7 s on one shared H100.", "rev-vdW-DF2 force constants of an adsorbate by finite differences in our DFT code (88 atoms): 375 s on 16 vCPUs (AMD EPYC)."]}